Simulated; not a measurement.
{"formula": "AgCu2NbSe4", "space_group": "P-42m", "property": "Pockels effect", "method": {"name": "r²SCAN perturbation theory for χ⁽²⁾, the Raman tensors and the Born charges, and r²SCAN+rVV10 finite displacements for the vibrations at Γ, in a clamped cell at 0 K and at low optical frequency", "program": "The DFT code, with our own scripts for combining those by Veithen, Gonze and Ghosez's formula", "known_error": "In our tests on three crystals whose gaps in r²SCAN are under 1.5 eV, CdSe's r was 0.9 times the measured one, GaAs's 1.4 times, and CuCl's had the wrong sign."}, "notes": ["r is in Voigt's notation, with x, y and z along a, b and c. Symmetry gives the entries that aren't listed, and all change sign in the inverted crystal.", "Each largest value is over all polarisations of the light and directions of the field. The field's sense, which isn't given, is the one that makes r positive, and its parts' signs follow that.", "A field E changes the refractive index n by −n³rE/2.", "Copper's filled 3d levels lie too high in r²SCAN, which often makes the gap far too narrow, so the electrons' response may be several times too large.", "A direction in square brackets is a lattice vector's.", "The remaining notes are on the crystal's structure and ground state.", "r²SCAN+rVV10 puts Cu's and Ag's filled d levels too high, so such a compound's gap is typically 0.6 to 1.1 eV too narrow, and can close."], "values": {"largest_r_pm_per_V": 0.62, "largest_n3r_pm_per_V": 10.4, "largest_n3r_over_the_permittivity_along_the_field_pm_per_V": 1.52, "of_the_largest_r": {"light_polarised": "along [111]", "field": "at θ = 60° from z and φ = 45° from x", "electrons_part_pm_per_V": 0.85, "ions_part_pm_per_V": -0.23, "clamped_permittivity_along_the_field": 6.98, "vibrations_that_give_most": [{"frequency_cm-1": 54, "part_pm_per_V": -0.1, "kinetic_energy": "51% on Ag, 29% on Se and 19% on Cu"}, {"frequency_cm-1": 308, "part_pm_per_V": 0.08, "kinetic_energy": "57% on Nb and 36% on Se"}, {"frequency_cm-1": 141, "part_pm_per_V": -0.08, "kinetic_energy": "66% on Se and 24% on Cu"}]}, "of_the_largest_n3r_over_the_permittivity": {"light_polarised": "at θ = 59° from z and φ = 45° from x", "field": "at θ = 47° from z and φ = 45° from x", "refractive_index": 2.573, "r_pm_per_V": 0.61, "electrons_part_pm_per_V": 0.84, "ions_part_pm_per_V": -0.23, "clamped_permittivity_along_the_field": 6.82, "vibrations_that_give_most": [{"frequency_cm-1": 117, "part_pm_per_V": -0.08, "kinetic_energy": "60% on Ag and 28% on Se"}, {"frequency_cm-1": 54, "part_pm_per_V": -0.07, "kinetic_energy": "51% on Ag, 29% on Se and 19% on Cu"}]}, "r_pm_per_V": {"r41": 0.56, "r63": 0.49}, "electrons_parts_pm_per_V": {"r41": 0.76, "r63": 0.68}, "ions_parts_pm_per_V": {"r41": -0.21, "r63": -0.19}, "refractive_indices_for_light_polarised": {"across c": 2.614, "along c": 2.469}}, "structure": {"cell": {"a": 5.649, "c": 6.034}, "sites": [["Ag", "1a", 0, 0, 0], ["Cu", "2f", 0.5, 0, 0.5], ["Nb", "1c", 0, 0, 0.5], ["Se", "4n", 0.2566, 0.2566, 0.274]], "relaxed_in": "r²SCAN+rVV10", "starting_structure": "a calculated one, made by putting other elements into a structure from the Materials Project or the Crystallography Open Database and relaxing it with the learned potential PET-OMat"}, "ground_state": {"method": "r²SCAN+rVV10", "program": "dft", "energy_above_hull_meV_per_atom": 0, "magnetic_order": "none"}, "notes_on_the_results": {"notes": ["The electrons' response keeps r²SCAN's own gap, which is about 1.4 eV on its k-mesh, though a mesh can miss the band edges. The cell is clamped, as above its acoustic resonances, so the part that a piezoelectric strain adds is left out.", "The product n³r is largest for about the same light and field as r."]}, "run_times": {"this_property": ["r²SCAN DFPT Raman tensors and χ⁽²⁾ with their ground state (8 atoms, 4×4×4 k-mesh, 6×6×6 k-mesh for the density and further k-points of its own for the field's response): 71 s on 16 vCPUs (AMD EPYC).", "r²SCAN+rVV10 finite-difference Γ-point phonons with their ground state (8 atoms, 5×5×5 k-mesh): 37 s on 16 vCPUs (AMD EPYC).", "r²SCAN DFPT permittivity and Born charges with their ground state (8 atoms, 5×5×5 k-mesh, further k-points of its own for the field's response): 19 s on 16 vCPUs (AMD EPYC).", "Together these used 34 vCPU-minutes."]}}